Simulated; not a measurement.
{"formula": "KNa2GaI4", "space_group": "P2/m", "property": "band gap", "method": {"name": "HSE06, without phonons or spin–orbit coupling, but for the values that name the coupling", "program": "dft", "known_error": "In our tests on 31 oxides and halides of Zn, Cd, Ga, In, Ge, Sn or Sb, HSE06's gap was nearly always narrower than the measured one, by 0.55 eV on average."}, "notes": ["HSE06's band edges were sought on its k-mesh, at points where the ground state's bands lie at or near their edges, and where its own levels pointed to a narrower gap. So a place that symmetry doesn't fix is usually taken from those bands, and is only rough.", "The change that spin–orbit coupling makes to the gap is from HSE06 made self-consistent with it.", "Coordinates of k are in the reciprocal axes of the conventional cell."], "structure": {"cell": {"a": 8.036, "b": 4.639, "c": 8.142, "beta": 109.2}, "sites": [["K", "1a", 0, 0, 0], ["Na", "1f", 0, 0.5, 0.5], ["Na", "1g", 0.5, 0, 0.5], ["Ga", "1e", 0.5, 0.5, 0], ["I", "2m", 0.2531, 0, 0.7362], ["I", "2n", 0.264, 0.5, 0.2696]], "relaxed_in": "r²SCAN+rVV10", "starting_structure": "a calculated one from the Alexandria database"}, "values": {"band_gap_eV": 3.64, "gap_type": "indirect", "valence_top_at": "near k = (0.14, 0.09, 0.43)", "conduction_bottom_at": "zone-boundary point k = (0.5, 0, 0)", "least_direct_gap_eV": 3.69, "least_direct_gap_at": "zone-boundary point k = (0, 0, 0.5)", "band_gap_with_spin_orbit_eV": 3.55, "least_direct_gap_with_spin_orbit_eV": 3.59}, "ground_state": {"method": "r²SCAN+rVV10", "program": "dft", "energy_above_hull_meV_per_atom": 61, "band_gap_eV": 3.23, "band_gap_with_spin_orbit_eV": 3.15, "magnetic_order": "none"}, "run_times": {"this_property": ["HSE06 single point with band energies, 2 runs (8 atoms): 10 s (12 k-points, bands at 2 k-points) and 17 s (16 k-points, bands at 4 k-points) on 16 vCPUs (Intel Xeon).", "HSE06+SOC single point with band energies (8 atoms, 12 k-points, bands at 2 k-points): 83 s on 16 vCPUs (Intel Xeon).", "Together these used 29 vCPU-minutes."]}}